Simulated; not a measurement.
{"formula": "LaAlO3", "space_group": "Pm-3m", "property": "barrier to an ion's migration", "of": {"ion": "O", "charge": -2, "mechanism": "vacancy", "path": "the easiest"}, "method": {"name": "HSE06 in a supercell, on paths from nudged elastic bands in the learned potential PET-MAD", "program": "The DFT code, with UPET 0.3.1 and ASE 3.30 for the paths", "known_error": "In our tests on 21 barriers of charged defects in insulators, nearly all of them vacancies, HSE06 missed the measured one by 0.16 eV on average and was too low in 17, where r²SCAN missed by 0.13 eV."}, "notes": ["The barrier is the least energy, above the lowest form of one isolated vacancy, at which the hops that were found join into an endless path. The energy to make the vacancy, its binding to other defects, and zero-point motion are left out.", "The supercell has 80 atoms and repeats every 10.7 Å, with the crystal's lattice held. The vacancy is made by removing O²⁻, against a uniform background charge, so no polaron goes with it. The lattice is r²SCAN's, and HSE06's own could give another barrier. The potential has no notion of charge, so its own energies may be those of another charge.", "The potential's own values come from structures that the learned potential PET-MAD relaxed and DFT didn't. The potential was trained on r²SCAN, and has no notion of charge.", "HSE06 samples the supercell's whole zone with one special k-point.", "Fixed settings of the search for hops, unless a run says otherwise: BFGS relaxes the defect's forms to 0.015 eV/Å or for 150 steps, whichever comes first. A band starts with 5 to 9 images between its ends, and has springs of 1 eV/Å² and the improved tangent. FIRE moves it to 0.3 eV/Å or for 25 steps, and then, with its top image climbing and looser limits for the others, to 0.04 eV/Å or for 80 steps. A band that passes a resting place is split there. A top image that hasn't settled is then moved on its own, by BFGS. A hop is given up if its ends relax to other places, if over 0.12 eV/Å is left on its top image, or if an atom jumps over 2.2 Å between images. In a larger cell BFGS relaxes each form and saddle to 0.01 eV/Å or for 110 steps, with a saddle kept from moving along its band. Any band still running 120 minutes into the search is stopped, and so is any relaxation at 180 minutes.", "Fixed settings of DFT's correction of a hop: it takes up to 10 quasi-Newton steps, which start from the potential's force constants and move no atom over 0.2 Å. They end once the next is predicted to change the energy by under 0.02 eV, or 0.06 after the last that is allowed, and that change is added. A saddle whose first forces reach 0.15 eV/Å (rms) is also tested by a step off it, if any step is left. HSE06 takes its own such steps after the semilocal functional's, from that one's geometry and force constants wherever it has settled the cell.", "The remaining notes are on the crystal's structure and ground state.", "A measured crystal that otherwise matches it is reported with a distortion to a lower symmetry, which the calculated one lacks.", "The gap in r²SCAN is typically 20 to 30% too narrow, by our tests."], "caution": "Some of these results are doubtful; see the notes after them.", "values": {"barrier_eV": 0.56, "path_crosses_the_crystal": "in all three directions", "hops_calculated_in_DFT": [{"between": "two O sites", "length_Å": 2.68, "direction": "along ⟨110⟩", "saddle_above_the_lowest_form_eV": 0.56}], "neighbours_of_the_moving_ion": {"at_the_limiting_saddle": "1 Al at 1.74 Å and 2 La at 2.30 Å", "nearest_other_atom_there": "O at 2.56 Å", "nearest_Al_there_had_they_not_moved": "1.57 Å", "nearest_Al_when_it_is_on_its_lattice_site": "2 at 1.89 Å"}, "by_the_learned_potential_alone": {"barrier_without_size_correction_eV": 0.8, "energies_along_the_limiting_hop_without_size_correction_eV": [0.0, 0.23, 0.62, 0.8, 0.68, 0.27, 0.0], "limiting_hop_bows_by_Å": 0.2}}, "structure": {"cell": {"a": 3.787}, "sites": [["La", "1a", 0, 0, 0], ["Al", "1b", 0.5, 0.5, 0.5], ["O", "3c", 0, 0.5, 0.5]], "relaxed_in": "r²SCAN", "starting_structure": "a calculated one from the Materials Project"}, "ground_state": {"method": "r²SCAN", "program": "dft", "energy_above_hull_meV_per_atom": 0, "magnetic_order": "none"}, "notes_on_the_results": {"notes": ["In PET-MAD the perfect supercell is slightly unstable: relaxed from small random shifts, its atoms end up to 0.13 Å from their sites, and its energy falls by 0.9 meV per atom, or 0.07 eV in all. The hops are those of the distorted supercell, with one of each kind standing for the rest.", "The barrier isn't corrected for the strain between the defect and its periodic copies, which is often worth 0.1 eV. The potential's correction, from a cell of 320 atoms (15.2 Å), wasn't applied, since the potential is too far from HSE06 here. By a sum over point charges, the charge's interaction with its copies makes the barrier too high by about 0.5 eV divided by the static permittivity, which wasn't calculated.", "For comparison, r²SCAN by the DFT code puts the limiting saddle 0.66 eV above the same form of the vacancy, in the same supercell, where HSE06 has 0.56.", "On the vacancy and the saddle as r²SCAN had relaxed them, HSE06 found forces of 0.04 and 0.03 eV/Å (rms), so small that the gain from relaxing was only estimated.", "In the supercell the potential has 0.80 eV for the saddle that limits its own easiest path, and on the same structures, with no atom moved, a second potential, PET-OMat, has 0.93 eV.", "The search follows a limited number of forms and hops, and can miss a lower path. Of 3 candidate hops, 1 was followed to a saddle."]}, "run_times": {"this_property": ["HSE06 single point, 3 runs: from 5 s (5 atoms, 54 k-points) to 36 s (79 atoms, 1 k-point, charged cell) on 16 vCPUs (AMD EPYC), summing to 75 s.", "r²SCAN single point, 6 runs: from 4 s (5 atoms, 54 k-points) to 22 s (79 atoms, 1 k-point, charged cell) on 4 vCPUs (AMD EPYC), summing to 1.7 min.", "The learned potential PET-MAD, relaxations and nudged elastic bands for a vacancy's hops (79 atoms, at least 1 path, minima and saddles relaxed again with 319 atoms): 1.9 min on 16 vCPUs (Intel Xeon).", "The learned potential PET-MAD, finite-difference Hessian to precondition DFT's steps, 2 runs (79 atoms): 2.3 to 2.4 min each on 4 vCPUs (AMD EPYC).", "Together these used 75 vCPU-minutes."]}}